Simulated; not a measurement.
{"formula": "CrSiSe3", "space_group": "R-3", "property": "electronic permittivity and Born charges", "method": {"name": "HSE06 perturbation theory, with the ions held, on the structure from r²SCAN+rVV10, in its magnetic order", "program": "dft", "known_error": "In our tests of HSE06 on 15 magnetic insulators, beside four in which it gave no value or didn't finish, the electronic permittivity was typically 6% from the measured one, and no crystal's mean error was much over 10%, except in two compounds of Eu, whose values were 20 and 51% too high, but no tested crystal was made of layers or chains."}, "notes": ["The indices and the reflectance, at normal incidence, hold well below the gap and above the vibrations, and the polarisability is by Clausius and Mossotti's relation. A single permittivity is a mean over directions, and the single index and the reflectance follow from the mean electronic permittivity. The principal indices are listed lowest first, and the birefringence is their spread.", "Tensors have x along a and y in the plane of a and b, and a Born tensor is that of the atom at its site's listed position, with a row for each direction of the field.", "The structure's stability wasn't tested in HSE06.", "The remaining notes are on the crystal's structure and ground state.", "Without a U, the gap in r²SCAN+rVV10 of a compound with moments on an open d shell can be several times too narrow.", "r²SCAN+rVV10 can choose the wrong magnetic order, or give one to a crystal that really has none."], "caution": "Some of these results are doubtful; see the notes after them.", "structure": {"cell": {"a": 6.215, "c": 19.743}, "sites": [["Cr", "6c", 0, 0, 0.1663], ["Si", "6c", 0, 0, 0.4434], ["Se", "18f", 0.0014, 0.3588, 0.4171]], "relaxed_in": "r²SCAN+rVV10", "starting_structure": "a calculated one, made by putting other elements into a structure from the Materials Project or the Crystallography Open Database and relaxing it with the learned potential PET-OMat"}, "values": {"electronic_permittivity": 8.08, "refractive_index": 2.84, "principal_refractive_indices": [2.323, 3.068, 3.068], "birefringence": 0.745, "reflectance_below_the_gap": 0.23, "electronic_polarisability_Å3_per_formula_unit": 18.5, "electronic_permittivity_tensor": [[9.41, 0, 0], [0, 9.41, 0], [0, 0, 5.4]], "born_charges_e": [{"site": "Cr", "mean": 1.58, "tensor": [[2.05, -0.01, 0], [0.01, 2.05, 0], [0, 0, 0.66]]}, {"site": "Si", "mean": 1.87, "tensor": [[2.57, 0.02, 0], [-0.02, 2.57, 0], [0, 0, 0.47]]}, {"site": "Se", "mean": -1.15, "tensor": [[-1.5, 0.07, 0.29], [0.07, -1.58, -0.39], [0.15, -0.16, -0.38]]}]}, "ground_state": {"method": "r²SCAN+rVV10", "program": "dft", "energy_above_hull_meV_per_atom": 0, "magnetic_order": "antiferromagnetic"}, "notes_on_the_results": {"notes": ["Those differ slightly, which adds to the error of any difference between the runs, and can by itself fail a check.", "The field's first k-mesh was too coarse, so HSE06's response is from a finer one."]}, "run_times": {"this_property": ["HSE06 single point (10 atoms, 25 k-points, spin-polarised): 23 s on 16 vCPUs (AMD EPYC).", "HSE06 DFPT permittivity and Born charges with their ground state (10 atoms, 25 k-points, spin-polarised): 14 min on 32 vCPUs (AMD EPYC).", "PBEsol+U single point, 2 runs (10 atoms, spin-polarised): 11 s (50 k-points) and 31 s (196 k-points) on 4 vCPUs (AMD EPYC).", "PBEsol+U single point with band energies (10 atoms, 196 k-points, bands at 64 k-points, spin-polarised): 16 s on 16 vCPUs (AMD EPYC).", "PBEsol+U single point with band energies, 2 runs (10 atoms, 196 k-points, spin-polarised): 31 s (bands at 30 k-points) and 32 s (bands at 19 k-points) on 4 vCPUs (AMD EPYC).", "PBEsol+U DFPT permittivity and Born charges with their ground state (10 atoms, 25 k-points, spin-polarised): 2.6 min on 4 vCPUs (AMD EPYC).", "PBEsol+U DFPT permittivity and Born charges with their ground state (10 atoms, 100 k-points, further k-points of its own for the field's response, spin-polarised): 47 s on 16 vCPUs (AMD EPYC).", "HSE06 DFPT permittivity and Born charges with their ground state (10 atoms, 98 k-points, further k-points of its own for the field's response, spin-polarised): 8.8 min on 32 vCPUs (AMD EPYC).", "Together these used 13 vCPU-hours."]}}